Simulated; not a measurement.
{"formula": "Cu6Zn6Sn", "space_group": "Immm", "property": "orbital make-up of the electronic states", "method": {"name": "r²SCAN, with Löwdin's projections of the states", "program": "our DFT code", "known_error": "In our tests on 61 crystals, our DFT code and VASP agreed within 0.05 eV on a centre and 1 point on a share nine times in ten, but another choice of orbitals often changes a share by 10 to 60% of itself, and typically moves a centre by 0.1 eV, or by 0.3 for an early metal's d and 0.7 for a metal's p."}, "notes": ["Our DFT code projects the states on free atoms' orbitals, made orthogonal by Löwdin's method, and our own script averages over energy, so counts and shares are approximate.", "A shell's centre is the mean energy of the middle 80% of its filled states, over all its element's atoms, and its marks are the means around their 10% and 90% points. Its count includes its share of the bonds, so a formally empty shell has one too.", "In our tests against measurement (in arXiv:1505.05245 and arXiv:2007.11150), r²SCAN put the d states of Zn and Cd 1.6 to 3.2 eV too high.", "Energies are from the Fermi level, and states are counted down to −12 eV, or −17 for Zn 3d, Sn 5s and Sn 5p. A shell may have gaps between its marks, so its centre is a mean and needn't be a level. Weight in a distant band can pull a mark far out, and the centre too.", "Densities of states are of both spins, and are converged to about 5%, except beside narrow peaks and in dips. Those at the Fermi level are averaged over about 0.1 eV, so beside a steep edge they take in its tail.", "These states are calculated without spin–orbit coupling, which would split Sn 5p.", "The remaining notes are on the crystal's structure and ground state.", "r²SCAN puts grey tin, the reference for Sn, about 0.1 eV per atom too far below white tin, the metal (against the real difference in Mehl et al., arXiv:2010.07168). So a metal's formation energy can be about 0.1 eV too high for each Sn atom, as our fit to measured intermetallics also finds, with a wide scatter. That changes its energy above the hull only where elemental Sn is a competing phase."], "caution": "Some of these results are doubtful; see the notes after them.", "structure": {"cell": {"a": 4.92, "b": 8.452, "c": 8.627}, "sites": [["Cu", "4g", 0, 0.2317, 0], ["Cu", "8k", 0.25, 0.25, 0.25], ["Zn", "4h", 0, 0.1556, 0.5], ["Zn", "4i", 0, 0, 0.2058], ["Zn", "4j", 0.5, 0, 0.3512], ["Sn", "2b", 0, 0.5, 0.5]], "relaxed_in": "r²SCAN", "starting_structure": "a calculated one from the Alexandria database"}, "values": {"filled_shells": {"Cu 3d": {"electrons_per_atom": 9.8, "centre_eV": -3.41, "lower_mark_eV": -4.7, "upper_mark_eV": -2.4}, "Zn 3d": {"electrons_per_atom": 10.0, "centre_eV": -7.79, "lower_mark_eV": -8.2, "upper_mark_eV": -7.3}, "Sn 5s": {"electrons_per_atom": 1.8, "centre_eV": -7.12, "lower_mark_eV": -10.2, "upper_mark_eV": -2.0}, "Sn 5p": {"electrons_per_atom": 3.5, "centre_eV": -3.61, "lower_mark_eV": -7.6, "upper_mark_eV": -0.8}}, "states_at_the_fermi_level_per_eV_per_atom": 0.22, "mean_states_per_eV_per_atom_in_ranges_from_the_fermi_level": {"−1.5 to 0 eV": 0.31, "−0.3 to 0 eV": 0.22, "0 to 0.3 eV": 0.23, "0 to 1.5 eV": 0.28}, "shares_at_the_fermi_level_percent": {"Cu 3d": 12, "Sn 5p": 10, "Sn 5s": 4, "Zn 3d": 1, "the rest": 74}, "states_at_the_fermi_level_per_eV_per_atom_of_its_element": {"Cu 3d": 0.055, "Zn 3d": 0.005, "Sn 5s": 0.12, "Sn 5p": 0.28}}, "ground_state": {"method": "r²SCAN", "program": "our DFT code", "energy_above_hull_meV_per_atom": 77, "magnetic_order": "none"}, "notes_on_the_results": {"notes": ["Within 1.5 eV of the Fermi level the density of states, per eV and atom and averaged over about 0.1 eV, is highest (0.42) at −1.15 eV. Within 1.5 eV of the Fermi level it is lowest (0.21) at −0.30 eV.", "The rest of the states lies in shells that aren't named, such as most elements' outer s, or in no orbital, as between the atoms. At the Fermi level it is so large that the named shells are a poor description. Most metals' empty p shells aren't projected on, so their neighbours' counts and shares take in part of that weight."]}, "run_times": {"this_property": ["Our DFT code, r²SCAN single point with density of states (13 atoms, 8×8×8 k-mesh, 15×15×15 k-mesh for the density of states): 66 s on 16 vCPUs (Intel Xeon)."]}}